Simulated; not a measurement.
{"formula": "HfZrPd4Al2", "space_group": "P-6m2", "property": "optical response and colour of a metal", "method": {"name": "r²SCAN", "program": "dft", "known_error": "In our tests on 21 metals, its reflectance near 633 nm missed the measured one by 4 percentage points in the median, but by 19 to 28 in copper, TiN and AuAl₂, and in an earlier test by 38 in VN."}, "notes": ["The spectrum is that of independent particles, without local fields or spin–orbit coupling. The free electrons' damping isn't calculated, but taken as 0.1 eV. The transitions between bands are smeared by 0.1 eV, and their lifetimes, which would smooth peaks and dips, are left out.", "A reflectance is a flat surface's at normal incidence, and the colour is that of its mirror reflection in daylight. They and ε are means over polarisations. The film is free-standing and has that mean ε, and the sunlight is AM1.5G. The sphere is far smaller than the wavelength, and a value for a range is a mean over photon energy. The dip is the lowest clear local minimum from 390 to 750 nm, and its place is only rough.", "The lowest plasmon is taken as the first energy at which ε₁ rises through zero with an ε₂ under 2, or under 5 if that zero is sharp. The strongest peak of energy loss can lie far higher. Over 8 eV ε₁ often grazes zero, so the plasmon can be many eV wide, and another zero could have counted. Its energy hasn't been tested against measurement."], "values": {"unscreened_plasma_energy_of_free_electrons_eV": 4.55, "least_unscreened_plasma_energy_over_polarisations_eV": 3.45, "polarisation_of_plasmon_and_onset": "across c", "lowest_plasmon_eV": 13.89, "interband_onset_eV": null, "reflectance_percent": {"450 nm": 48, "550 nm": 41, "633 nm": 33, "650 nm": 31}, "permittivity_at_633_nm": {"ε1": 7.4, "ε2": 8.2}, "dip_in_reflectance": {"wavelength_nm": 670, "reflectance_percent": 30}, "interband_ε2": {"0.5 eV": 28, "0.75 eV": 29, "1 eV": 23, "1.25 eV": 15, "1.5 eV": 11, "2 eV": 8.5, "3 eV": 16, "5 eV": 8.2}, "colour_CIELAB": {"L*": 70, "a*": -4, "b*": -8, "C*": 9}, "sunlight_absorbed_by_an_opaque_piece_percent": 48, "daylight_through_a_10_nm_film_percent": 33, "width_of_hyperbolic_range_eV": 0.0, "absorption_of_a_small_sphere_in_water_um2_per_um3": {"400 to 700 nm": 12, "700 to 1350 nm": 9.6}, "mean_interband_ε2_from_800_to_2500_nm": 21}, "structure": {"cell": {"a": 4.275, "c": 8.565}, "sites": [["Hf", "1a", 0, 0, 0], ["Zr", "1d", "1/3", "2/3", 0.5], ["Pd", "2g", 0, 0, 0.3344], ["Pd", "2h", "1/3", "2/3", 0.163], ["Al", "2i", "2/3", "1/3", 0.2486]], "relaxed_in": "r²SCAN", "starting_structure": "a calculated one from the Open Quantum Materials Database"}, "ground_state": {"method": "r²SCAN", "program": "dft", "energy_above_hull_meV_per_atom": 0, "magnetic_order": "none"}, "notes_on_the_results": {"notes": ["The free electrons' plasma energy is 4.55 eV (5.0 across c and 3.5 along c). The plasmon is given for light polarised across c, where the crystal conducts best. That polarisation's ε₁ first rises through zero at 1.74 eV, but with an ε₂ of 6.2 that is too damped to count as a plasmon. The lowest zero that is sharp, or has little loss, is the plasmon at 13.89 eV. By axis, the lowest plasmons are: none under 8 eV (a zero at 1.74 eV is too damped) across c and 5.86 eV (a zero at 0.62 eV is too damped) along c.", "Up to 8 eV, the mean ε₂ of the transitions between bands has a local peak of 17 at 2.7 eV. For light polarised across c, the ε₂ of the transitions between bands is already over 1 at 0.3 eV, the lowest energy that is looked at, so no onset is given. A clear window, in which it stays under 1 just above the plasmon, is looked for only where the plasmon lies under 5 eV.", "At 633 nm, depending on the polarisation, it reflects 31% across c and 37% along c, a contrast of 6 points.", "Between 0.5 and 5 eV, a small sphere of it in water absorbs with its most prominent peak at 1.69 eV, where its cross-section for each volume is 20 μm² per μm³ and ε is −1.5 + 6.7i for the polarisation that absorbs most. By 5 eV that cross-section has risen further, to 57. The sphere's plasmon needs ε₁ near −3.5 and a small ε₂.", "From 0.63 eV to 1.74 eV, ε₁ is negative for one polarisation and positive for another, and that is the widest of several such stretches. But to count as hyperbolic it has to be larger in size than ε₂ in both, and no such range is 0.05 eV wide. Within that stretch it comes nearest at 1.00 eV, where ε is −28 + 28i across c and 11 + 20i along c."]}, "run_times": {"this_property": ["r²SCAN single point with independent-particle optics (8 atoms, 500 k-points, 130 bands, k·p interpolation between the k-points): 83 s on 4 vCPUs (AMD EPYC)."]}}